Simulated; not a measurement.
{"formula": "LaMoO4", "space_group": "Cmcm", "property": "orbital make-up of the electronic states", "method": {"name": "r²SCAN+U (U = 2.7 eV on Mo), with Löwdin's projections of the states", "program": "our DFT code", "known_error": "In our tests on eleven compounds of Cr to Ni, VASP's U, which acts on other orbitals than our DFT code's, gave the d states 1 to 9 points more of the valence edge, in one made the lowest empty state another band's, and moved the d states' centre up by up to 0.4 eV and the anion's p down by up to 0.6 in the five where those were compared, while another choice of orbitals often changes a share by 10 to 60% of itself."}, "notes": ["Our DFT code projects the states on free atoms' orbitals, made orthogonal by Löwdin's method, and our own script averages over energy, so counts and shares are approximate.", "A shell's centre is the mean energy of the middle 80% of its filled states, over all its element's atoms, and its marks are the means around their 10% and 90% points. Its count includes its share of the bonds, so a formally empty shell has one too.", "What a shell has below the lowest energy that is counted, as in the 2s bands of N, O and F, is left out, so its count can be short.", "Energies are from the valence-band top, and states are counted down to −12 eV. A shell may have gaps between its marks, so its centre is a mean and needn't be a level. Weight in a distant band can pull a mark far out, and the centre too.", "The U lowers the filled states of the shell that it acts on and raises the empty ones, so these figures depend on its size.", "The shares of the highest filled and the lowest empty state are means over any states that are degenerate with them. Those within 0.3 eV can differ, since a flatter band nearby can outweigh that state.", "The rest of the states lies in shells that aren't named, such as most elements' outer s, or in no orbital, as between the atoms. Most metals' empty p shells aren't projected on, so their neighbours' counts and shares take in part of that weight.", "The d shell of La is wide enough to take in part of the neighbours' states, so its weight in the filled states can be too high.", "The f shell of La is empty in the free atom, so its count is mixed in from other states, and its weight in the filled states depends much on the projection.", "The remaining notes are on the crystal's structure and ground state.", "The gap in r²SCAN+U may be too narrow, but a U on Mo or W can also open a gap in a crystal that is really a metal.", "r²SCAN+U can choose the wrong magnetic order, or give one to a crystal that really has none.", "A U can give moments to a compound with one d electron that really has none, as it does the metal SrVO₃, and VO₂, whose ions really pair."], "caution": "The crystal's structure or ground state is in some doubt; see the notes after the results.", "structure": {"cell": {"a": 3.953, "b": 10.797, "c": 8.573}, "sites": [["La", "4a", 0, 0, 0], ["Mo", "4c", 0, 0.2988, 0.25], ["O", "4c", 0, 0.134, 0.25], ["O", "4c", 0, 0.8479, 0.25], ["O", "8f", 0, 0.3808, 0.0564]], "relaxed_in": "r²SCAN+U (U = 2.7 eV on Mo)", "starting_structure": "a calculated one from the Alexandria database"}, "values": {"filled_shells": {"La 5d": {"electrons_per_atom": 1.1, "centre_eV": -4.44, "lower_mark_eV": -6.0, "upper_mark_eV": -2.3}, "La 4f": {"electrons_per_atom": 0.2, "centre_eV": -3.14, "lower_mark_eV": -5.2, "upper_mark_eV": -1.3}, "Mo 4d": {"electrons_per_atom": 3.5, "centre_eV": -5.03, "lower_mark_eV": -6.1, "upper_mark_eV": -0.8}, "O 2p": {"electrons_per_atom": 4.8, "centre_eV": -3.92, "lower_mark_eV": -5.9, "upper_mark_eV": -2.2}}, "shares_within_0.3_eV_of_the_valence_band_top_percent": {"Mo 4d": 49, "O 2p": 42, "La 5d": 4, "La 4f": 2, "the rest": 4}, "shares_within_0.3_eV_of_the_conduction_band_bottom_percent": {"Mo 4d": 65, "O 2p": 22, "La 5d": 5, "La 4f": 2, "the rest": 6}, "shares_of_the_highest_filled_state_percent": {"Mo 4d": 46, "O 2p": 45, "La 5d": 3, "La 4f": 3, "the rest": 4}, "shares_of_the_lowest_empty_state_percent": {"Mo 4d": 68, "O 2p": 19, "La 5d": 3, "La 4f": 2, "the rest": 8}}, "ground_state": {"method": "r²SCAN+U", "program": "our DFT code", "energy_above_hull_meV_per_atom": 54, "magnetic_order": "antiferromagnetic"}, "notes_on_the_results": {"notes": ["The remaining notes are on the crystal's structure and ground state.", "The crystal's relaxation began in space group P2_1/c with 24 atoms in the primitive cell, and ended within 0.03 Å of the higher symmetry of space group Cmcm.", "Another structure of this formula, one from Alexandria in space group C2/c, lies 44 meV per atom below the crystal.", "The electrons with a U may settle in several states, and this is the lowest that a search found in this cell."]}, "run_times": {"this_property": ["Our DFT code, r²SCAN+U single point with density of states (24 atoms, 60 k-points, 616-point k-mesh for the density of states, spin-polarised): 3.7 min on 16 vCPUs (AMD EPYC)."]}}